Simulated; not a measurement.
{"property": "capture of carriers at a defect's level", "host": "monoclinic HfO₂", "formula": "HfO2", "space_group": "P2_1/c", "defect": "Ti on a site of Hf next to an interstitial F", "symbol": "Ti_Hf–F_i", "level": "(-1/-2)", "series": ["Capture at the levels of Ti_Hf–F_i in monoclinic HfO₂", "Capture at the (-1/-2) level of Ti_Hf in monoclinic HfO₂, alone and with a neighbouring defect", "Capture at the (-1/-2) level of F_i in monoclinic HfO₂, alone and with a neighbouring defect"], "method": "Every value is calculated by DFT, and not measured, in our plane-wave PAW DFT code. Each is under its method's name: the screened hybrid HSE06; DD-r²SCAN, which is r²SCAN with a share of 1/ε∞ = 0.22 of unscreened exact exchange; the middle-range hybrid HISS; or plain r²SCAN, whose gap is too narrow. The cell has 144 sites, on r²SCAN's lattice, with one mean-value k-point and smooth cutoffs centred on 510 eV (HSE06 and HISS) and 570 eV (DD-r²SCAN and r²SCAN). Each charge's start came from a search of many sites, shapes and spins in r²SCAN and HSE06, on an earlier build. HSE06 relaxed those starts. To find two states that a downhill path joins, one charge's structure is then given the other charge and relaxed. Each method relaxed both states at those spins, and followed each along the line through the minima, with closed shells kept unpolarised. Lower electronic states were searched for at both minima's structures, and not at the other points. The points take a looser SCF tolerance than the default, which moved a test's energy by under 0.2 meV. Where the carrier leaves its orbital on the defect, the difference of the two curves is extended as a straight line. Levels have Kumagai and Oba's correction (Phys. Rev. B 89, 195205), and count from that method's own band edges. The ions beyond the cell are added, as a second vibration that a point charge displaces, to the relaxation energies, Huang–Rhys factors, light, barriers and cross-sections. Cross-sections follow Alkauskas, Yan and Van de Walle (Phys. Rev. B 90, 075202), on each method's anharmonic curves. All take HSE06's electron–phonon coupling with the bands within 26 meV of the edge, uncorrected for the cell's charge, and a point charge's Sommerfeld factor at HSE06's harmonic mean mass. That analysis is by our own code. There is no spin–orbit coupling, dispersion term, vibrational entropy or narrowing of the gap by vibrations.", "lab_check": {"result": "This kind missed most of the marks that were set before it was compared with measurements. Only its levels passed. The figures are HSE06's, mostly for Si, Ge and GaN, and no gate oxide or silicon nitride was checked.", "levels": "Passed in HSE06 and DD-r²SCAN, and missed in the other two. 55 of 57 were found, and missed by 0.13 eV on average (10% of the gap), and by up to 0.67. DD-r²SCAN's missed by 0.13, HISS's by 0.18 and r²SCAN's by 0.28. Differences within a host missed by 0.14 eV, which is 90% of their mean size, though those over 0.2 eV had the right sign in 93% of pairs. The only three in oxides (Ga₂O₃ and ZnO) were all about 0.4 eV too shallow (34 to 71% of their depth). HSE06's gaps of GaN and AlN are 8% too narrow, and the other hybrids' 5 to 16% too wide. Oxides' gaps may be further off.", "relaxation_energies": "Missed. 20 were too large by 0.17 eV on average (53% of the measured mean), as an offset and not a factor, and the other hybrids' were larger still. In GaN about 0.07 eV of that comes from how the measured ones are defined. Changes within a host were good to 28%, and those over 0.1 eV had the right sign in 96% of pairs. Ten phonon energies were 37% too low, largely as they leave out the ions beyond the cell.", "light": "Missed. All 16 energies were too low, by 0.45 eV on average (17%; DD-r²SCAN's missed by 12% and HISS's by 11%) and by up to 1.3 in ZnO, though changes over 0.2 eV within a host all had the right sign. Ten widths in GaN were within 11% on average, but their order was unreliable.", "cross_sections": "Missed badly. 30 of 44 got a value. The 16 that release under three times their relaxation energy were off by a median factor of 10, and by up to 10⁵. The other 14 were off by a median factor of about 6,000, and by up to 10¹⁰ or more, nearly all too low, as were all 7 at attractive centres.", "barriers": "Missed. The cross-sections' own had a value for only 11, which missed by 0.02 eV on average, or as much as their size. Of the 16 classical barriers on the curves, 8 were under 0.1 eV, and the rest were 0.12 to 2.3 eV. So a high barrier or a small cross-section here doesn't show that the real capture is slow."}, "known_error": "A random sample, of 69 levels of 25 defects, was repeated in HSE06 in a cell about twice as large, at one k-point. In gaps over 2 eV the levels moved by 0.3% of the gap on average, the relaxation energies by 1.5% of their mean and the barriers by 5% of theirs. In narrower gaps those were 1.3%, 7% and 27%, the last mostly in a few cases. Cross-sections typically moved under twofold, but at worst by over 10⁵ (in Ge). By the later, fuller set of those repeats, about one in nine distances between the minima, and one in seven Huang–Rhys factors, moved by 10% or more. Searching 26 crossings in all coordinates changed their barriers by about 20% of their mean, and lowered 5 by over 0.1 eV. In a small cell, VASP's HSE06 repeated 172 sums of the two relaxation energies to 0.3% of their mean in the wider gaps, and to 0.5% in the narrower. In one more it ended in another electronic state, and was 55% higher. A barrier that rests on an extended curve is rough. Searching 61 defects again, with three times the random moves, found a lower state at 7 of their 183 stable charges (4%).", "definitions": "Q is the mass-weighted distance along the straight line from the higher charge's minimum (x = 0) to the lower's (x = 1). A charge's relaxation energy is its energy at the other's structure above its own minimum. Its phonon energy is from the cell's curvature along Q about that minimum, and its Huang–Rhys factor counts the phonons in its relaxation. A barrier on the curves is the least classical energy at which the two states meet, with the carrier at its band's edge. Tunnelling or a crossing off the line can make a real activation energy far lower, and a repulsive centre's field adds to it. Marcus's is (released − λ)²/4λ, for the mean relaxation energy λ, where the two are within twofold. A capture is inverted if it releases more than the final charge's relaxation energy. Light's energies are vertical ones, between the level and that band's edge. They're given where they lie in the gap and both charges keep the carrier on the defect, and don't show that it glows. A width is at half height, for a Gaussian. It takes one vibration along the line for all those in the cell, and so is narrower than they would give wherever soft and stiff ones both take part. A cross-section is for direct capture by many phonons alone, into one final structure, and is the coefficient over √(3kT/m), with the density-of-states mass. It leaves out capture through excited or hydrogen-like states, other vibrations, Auger capture and light, so a real one can be far larger. The carrier is taken to be in its band, though many oxides trap holes by themselves. A host's atom between the sites, with an empty site beside it, has sometimes just swung aside by about 1 Å, with its bonds whole. A small v is a vacancy.", "notes_with_values_in_HSE06_unless_they_name_another_method": ["In this host HSE06 traps a hole with no defect, about 0.11 eV from its band's edge. So a defect binds one only by as much as its level is deeper than that."], "band_gap_eV": {"HSE06": 5.72, "DD-r²SCAN": 6.58, "HISS": 6.58, "r²SCAN": 4.59}, "level_above_valence_band_eV": {"HSE06": 3.95, "DD-r²SCAN": 4.25, "HISS": 4.13, "r²SCAN": 3.49}, "distance_between_the_minima_u½Å": {"HSE06": 2.21, "DD-r²SCAN": 2.2, "HISS": 2.19, "r²SCAN": 2.15}, "longest_move_of_an_atom_Å": {"HSE06": 0.14, "DD-r²SCAN": 0.14, "HISS": 0.14, "r²SCAN": 0.15}, "part_of_each_relaxation_energy_from_ions_beyond_the_cell_eV": 0.28, "states": [{"charge": -1, "net_spin_μB": 0, "structure_in_HSE06": "One Ti lies on a 7-fold site of Hf, with 7 O at 1.84 to 2.52 Å. One F lies between the sites, with 3 Hf at 2.18 to 2.35 Å and 6 O at 2.26 to 2.59 Å. Those two atoms are 3.34 Å apart.", "relaxation_energy_eV": {"HSE06": 1.05, "DD-r²SCAN": 1.09, "HISS": 1.15, "r²SCAN": 0.94}, "phonon_energy_meV": {"HSE06": 39, "DD-r²SCAN": 40, "HISS": 42, "r²SCAN": 36}, "Huang_Rhys_factor": {"HSE06": 23.0, "DD-r²SCAN": 24.0, "HISS": 24.0, "r²SCAN": 21.0}}, {"charge": -2, "net_spin_μB": 1, "structure_in_HSE06": "One Ti lies on a 7-fold site of Hf, with 7 O at 1.96 to 2.38 Å. One F lies between the sites, with 3 Hf at 2.20 to 2.37 Å and 7 O at 2.29 to 2.83 Å. Those two atoms are 3.25 Å apart.", "relaxation_energy_eV": {"HSE06": 1.09, "DD-r²SCAN": 1.13, "HISS": 1.2, "r²SCAN": 0.95}, "phonon_energy_meV": {"HSE06": 36, "DD-r²SCAN": 37, "HISS": 38, "r²SCAN": 34}, "Huang_Rhys_factor": {"HSE06": 26.0, "DD-r²SCAN": 26.0, "HISS": 27.0, "r²SCAN": 23.0}}], "electron_capture": {"reaction": "Ti_Hf–F_i(-1) + e⁻ → Ti_Hf–F_i(-2)", "centre": "repulsive", "energy_released_eV": {"HSE06": 1.77, "DD-r²SCAN": 2.33, "HISS": 2.45, "r²SCAN": 1.1}, "barrier_rests_on_an_extended_curve_in": "DD-r²SCAN and r²SCAN", "barrier_on_the_curves_eV": {"r²SCAN": 0.01}, "Marcus's_barrier_eV": {"HSE06": 0.12, "DD-r²SCAN": 0.34, "HISS": 0.34, "r²SCAN": 0.01}, "emitted_light_eV": {"HSE06": 0.69, "DD-r²SCAN": 1.2, "HISS": 1.25, "r²SCAN": 0.15}, "its_width_at_0_K_eV": {"HSE06": 0.55, "DD-r²SCAN": 0.56, "HISS": 0.59}, "absorbed_light_that_frees_the_carrier_eV": {"HSE06": 2.82, "DD-r²SCAN": 3.42, "HISS": 3.59, "r²SCAN": 2.03}, "doubts_on_the_cross_section": "With the coupling at Ti_Hf–F_i(-1) instead, HSE06 gives 1.5e-20 cm².", "direct_multiphonon_cross_section_at_300_K_cm²": {"HSE06": 8e-17, "DD-r²SCAN": 7.2e-19, "HISS": 6.2e-19, "r²SCAN": 1e-15}, "its_range_among_the_hybrids_in_decades": 2.1, "in_HSE06": {"coupling_eV_per_u½Å": 0.099, "coupling_taken_at": "Ti_Hf–F_i(-2)", "Sommerfeld_factor_at_300_K": 0.009, "coefficient_at_300_K_cm³_per_s": 7.5e-10, "cross_section_cm²": {"150 K": 1.2e-17, "450 K": 2.4e-16}, "its_activation_energy_near_300_K_eV": 0.07}}, "hole_capture": {"reaction": "Ti_Hf–F_i(-2) + h⁺ → Ti_Hf–F_i(-1)", "centre": "attractive", "energy_released_eV": {"HSE06": 3.95, "DD-r²SCAN": 4.25, "HISS": 4.13, "r²SCAN": 3.49}, "barrier_on_the_curves_eV": {"HSE06": "over 2.5", "DD-r²SCAN": "over 2.5", "HISS": "over 2.5"}, "Marcus's_barrier_eV": {"HSE06": 1.94, "DD-r²SCAN": 2.23, "HISS": 1.86, "r²SCAN": 1.72}, "emitted_light_eV": {"HSE06": 2.89, "DD-r²SCAN": 3.16, "HISS": 2.98, "r²SCAN": 2.55}, "its_width_at_0_K_eV": {"HSE06": 0.52, "DD-r²SCAN": 0.53, "HISS": 0.54, "r²SCAN": 0.49}, "absorbed_light_that_frees_the_carrier_eV": {"HSE06": 5.03, "DD-r²SCAN": 5.38, "HISS": 5.33, "r²SCAN": 4.43}, "doubts_on_the_cross_section": "In HSE06 the capture releases over three times its relaxation energy, where one vibration gives far too little, and other routes usually take over. An attractive centre often captures much faster through its hydrogen-like states.", "direct_multiphonon_cross_section_at_300_K_cm²": {"HSE06": "under 1e-24", "DD-r²SCAN": "under 1e-24", "HISS": "under 1e-24", "r²SCAN": "under 1e-24"}, "in_HSE06": {"coupling_eV_per_u½Å": 0.028, "coupling_taken_at": "Ti_Hf–F_i(-1)", "Sommerfeld_factor_at_300_K": 30.0}}, "agreement_between_methods": {"the_level_lies": {"in the gap's upper half": "HSE06, DD-r²SCAN, HISS and r²SCAN"}, "the_lower_barrier_on_the_curves_is": {"the electron's": "HSE06, DD-r²SCAN, HISS and r²SCAN"}, "the_electron's_capture_is": {"inverted": "HSE06, DD-r²SCAN, HISS and r²SCAN"}, "the_hole's_capture_is": {"inverted": "HSE06, DD-r²SCAN, HISS and r²SCAN"}, "range_of_λ_among_the_hybrids_as_percent_of_its_mean": 9}, "atoms_in_HSE06": {"orbital_that_takes_the_carrier": "By Löwdin's projections at x = 0.5 and one k-point, which can make like atoms differ, it has 85% on Ti1 (mostly d), and 1% on the half of the atoms that is furthest from the defect.", "bonds_and_near_distances_that_change_most_Å_from_-1_to_-2": ["O3–Ti1 1.936 → 2.117", "O1–Ti1 1.838 → 1.984", "O10–Ti1 2.525 → 2.384", "O3–Hf4 3.059 → 2.921", "O5–Ti1 2.183 → 2.286", "O1–Hf4 2.105 → 2.017"], "columns": "atom | place at x = 0, in Å from the defect's middle | move to x = 1, in Å | moments at x = 0 and 1, in μB | Bader charges likewise", "nearest_atoms": ["F1 | -0.06 -0.10 -1.67 | 0.06 -0.02 0.06 | 0.00 0.00 | -0.82 -0.82", "Ti1 | 0.06 0.10 1.67 | 0.06 -0.11 -0.03 | 0.00 0.87 | 2.41 2.08", "O1 | -1.05 1.28 2.53 | 0.02 0.05 0.00 | 0.00 0.02 | -1.25 -1.32", "O2 | -1.38 -1.12 1.32 | -0.05 -0.05 -0.03 | 0.00 0.00 | -1.30 -1.34", "O3 | -0.78 0.99 0.17 | -0.10 0.09 -0.05 | 0.00 0.01 | -1.27 -1.32", "O4 | 1.65 0.95 0.66 | 0.05 0.04 -0.05 | 0.00 0.01 | -1.38 -1.41", "Hf1 | 0.99 -0.07 -3.58 | 0.01 0.01 0.01 | 0.00 0.00 | 2.79 2.78", "O5 | 1.29 0.99 3.24 | 0.08 0.01 0.03 | 0.00 0.01 | -1.38 -1.40", "O6 | 0.82 -1.48 2.97 | 0.02 -0.07 0.06 | 0.00 0.01 | -1.39 -1.40", "Hf2 | 0.56 2.02 -1.04 | -0.03 -0.01 0.03 | 0.00 0.01 | 2.78 2.77", "O7 | 0.01 1.70 -3.14 | -0.03 -0.03 0.03 | 0.00 0.00 | -1.35 -1.35", "Hf3 | -2.10 -0.46 -0.56 | 0.01 0.03 0.02 | 0.00 0.01 | 2.79 2.78", "O8 | -1.21 -2.19 -1.21 | 0.00 0.01 -0.01 | 0.00 0.00 | -1.35 -1.35", "O9 | 1.78 -1.60 -2.25 | 0.00 -0.01 0.01 | 0.00 0.00 | -1.39 -1.39", "O10 | 1.29 -1.67 0.35 | 0.00 0.01 0.03 | 0.00 0.01 | -1.38 -1.39", "Hf4 | -2.69 2.50 2.03 | 0.07 -0.04 -0.01 | 0.00 0.01 | 2.78 2.77"]}, "curves_in_HSE06": {"columns": "x | Q in u½Å | the cell's energy in eV above its own minimum, of Ti_Hf–F_i(-1) | of Ti_Hf–F_i(-2). Brackets mark a point that the curve leaves out, as one charge's electrons are changing their state there or before it, and a dash one that wasn't obtained.", "points": ["-1.56 | -3.44 | 2.620 | –", "-1.17 | -2.59 | 1.419 | –", "-0.80 | -1.76 | 0.620 | (2.659)", "-0.41 | -0.91 | 0.156 | 1.645", "0.00 | 0.00 | 0.000 | 0.802", "0.25 | 0.55 | 0.053 | 0.442", "0.50 | 1.10 | 0.204 | 0.192", "0.75 | 1.66 | 0.445 | 0.047", "1.43 | 3.15 | 1.486 | 0.132", "1.92 | 4.23 | 2.539 | 0.588", "2.43 | 5.37 | 3.877 | 1.391", "2.98 | 6.57 | 5.550 | 2.595"]}, "host_crystal": {"primitive_cell_Å": ["5.1136 0.0000 -0.0068", "0.0000 5.1816 0.0000", "-0.8647 0.0000 5.2237"], "supercell_matrix": [[-1, 2, -1], [1, 2, 1], [2, -1, -1]], "nearest_image_Å": 12.4, "means_over_directions_in_r²SCAN": {"optical_permittivity": 4.55, "static_permittivity": 17.6, "mean_longitudinal_optical_phonon_meV": 83}, "masses_of_one_band_and_valley_in_HSE06": {"electron": {"density_of_states": 1.6, "harmonic_mean": 1.3}, "hole": {"density_of_states": 3.1, "harmonic_mean": 2.7}}}, "run_times": ["HSE06 relaxation and search for lower electronic states in our DFT code, 3 runs (145 atoms): 28 to 45 s each on one H100.", "HSE06 in our DFT code: both charges' relaxations, the points of both curves, and the searches for lower electronic states (145 atoms): 291 s on one H100.", "HSE06 relaxation of the perfect supercell, and band edges in the primitive cell, in our DFT code (144 atoms): 19 s on one H200.", "HSE06 electron–phonon couplings with the band edges in our DFT code (145 atoms): 198 s on one H100.", "DD-r²SCAN in our DFT code: both charges' relaxations, the points of both curves, and the searches for lower electronic states (145 atoms): 416 s on one H100.", "DD-r²SCAN relaxation of the perfect supercell, and band edges in the primitive cell, in our DFT code (144 atoms): 26 s on one H200.", "HISS in our DFT code: both charges' relaxations, the points of both curves, and the searches for lower electronic states (145 atoms): 424 s on one H100.", "HISS relaxation of the perfect supercell, and band edges in the primitive cell, in our DFT code (144 atoms): 49 s on one H200.", "r²SCAN in our DFT code: both charges' relaxations, the points of both curves, and the searches for lower electronic states (145 atoms): 1,462 s on 32 vCPUs (AMD EPYC 9755).", "r²SCAN relaxation of the perfect supercell, and band edges in the primitive cell, in our DFT code (144 atoms): 21 s on 32 vCPUs (AMD EPYC)."]}